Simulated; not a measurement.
{"formula": "CsBa2NpO5", "space_group": "Immm", "property": "Mössbauer parameters", "of": {"nucleus": "237Np"}, "method": {"name": "r²SCAN", "program": "dft", "known_error": "In our tests its isomer shifts missed 6 measured ones by 6 mm/s on average, of a range of 92."}, "notes": ["The parameters are for atoms at rest. They are calculated with harder PAW data than usual. Velocities are for the γ ray of 59.54 keV. They are calculated without the U, on the structure and in the magnetic order that r²SCAN+U gave. The coupling is eQVzz, for the ground level's tabulated quadrupole moment Q of +3886 mb (Stone, IAEA, INDC(NDS)-0833, 2021).", "The isomer shift is against NpAl₂, from the density at the nucleus by a straight line that is fitted to the measured shifts of 6 sites. So few sites, of which only one is in a metal, make the known error itself unsure. The one of Np(VI) was missed by 16 mm/s when it was left out of the fit. We haven't compared this nucleus's calculated couplings with measured ones.", "Spin–orbit coupling is left out, which can move the gradients at and beside Np. In our tests it moved some heavy elements' by next to nothing, and Bi's in Bi₂Se₃ by over half.", "The gradients are those of the magnetic state, whose order, uneven filling of the orbitals or slight distortion can give a site a gradient or an asymmetry that the structure's symmetry forbids.", "The remaining notes are on the crystal's structure and ground state.", "The ground state's moments on neptunium are the spins alone, without the orbital moments that spin–orbit coupling brings. The real moments on neptunium, and their order, may be quite different, or they may vanish.", "With spin–orbit coupling a gap in r²SCAN+U is usually too narrow, so it needn't be nearer the real one than the gap without.", "r²SCAN+U can choose the wrong magnetic order, or give one to a crystal that really has none."], "caution": "The crystal's structure or ground state is in some doubt; see the notes after the results.", "structure": {"cell": {"a": 4.467, "b": 6.689, "c": 12.159}, "sites": [["Cs", "2a", 0, 0, 0], ["Ba", "4j", 0.5, 0, 0.2752], ["Np", "2c", 0.5, 0.5, 0], ["O", "2d", 0.5, 0, 0.5], ["O", "8l", 0, 0.2102, 0.3688]], "relaxed_in": "r²SCAN+U (U = 1 eV on Np)", "starting_structure": "a calculated one from the Alexandria database"}, "values": {"sites": {"Np": {"isomer_shift_mm_per_s": -37, "quadrupole_coupling_mm_per_s": null}}}, "ground_state": {"method": "r²SCAN+U", "program": "dft", "energy_above_hull_meV_per_atom": 0, "magnetic_order": "antiferromagnetic"}, "notes_on_the_results": {"notes": ["At Np the calculation gives a quadrupole coupling eQVzz of +28.82 mm/s, from Vzz = +14.7 along b and η = 0.45, with Vzz in 10²¹ V/m².", "No quadrupole coupling is given as a value, since the f shell may be partly filled, and this calculation can't be relied on for which of its orbitals are filled.", "No hyperfine field is given, since at Np it usually comes mostly from the 5f electrons' orbital moment, which needs spin–orbit coupling.", "The remaining notes are on the crystal's structure and ground state.", "The electrons with a U may settle in several states, and this is the lowest that a search found in this cell."]}, "run_times": {"this_property": ["r²SCAN single point (18 atoms, 30 k-points, spin-polarised): 89 s on 4 vCPUs (Intel Xeon).", "r²SCAN single point (18 atoms, 120 k-points, spin-polarised): 67 s on 16 vCPUs (Intel Xeon).", "r²SCAN single point with electric field gradients (18 atoms, 120 k-points, spin-polarised, 800 eV cutoff): 2.0 min on 16 vCPUs (Intel Xeon).", "Together these used 56 vCPU-minutes."]}}